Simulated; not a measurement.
{"formula": "Ba2SnVO6", "space_group": "I4/mmm", "property": "effective masses", "method": {"name": "r²SCAN+U without spin–orbit coupling or phonons, as the bare bands' conductivity masses, averaged over each edge's carriers at 300 K", "program": "The DFT code and BoltzTraP2 26.3.1"}, "notes": ["A carrier's mass is the harmonic mean over directions.", "The distance to the next band is the least at one k-point, among the states within 0.1 eV of the edge.", "The masses are averaged over magnetic domains.", "The moments are held in their order, which a real crystal may have lost at 300 K. Another order, even of nearly the same energy, can halve or double a heavy mass.", "These masses can depend strongly on the U, and with the same U two codes differed by a quarter in one of our tests. Real carriers in such a crystal may hop as small polarons, which are left out.", "The remaining notes are on the crystal's structure and ground state.", "r²SCAN+U can choose the wrong magnetic order, or give one to a crystal that really has none.", "A U can give moments to a compound with one d electron that really has none, as it does the metal SrVO₃, and VO₂, whose ions really pair."], "caution": "Some of these results are doubtful; see the notes after them.", "values": {"electron_mass_mₑ": 4.0, "electron_masses_by_direction_mₑ": {"in the ab plane": 4.8, "along c": 3.1}, "electron_density_of_states_mass_mₑ": 5.4, "effective_density_of_conduction_states_at_300_K_per_cm3": 3.1e+20, "distance_to_the_next_conduction_band_of_its_spin_eV": 0.11, "hole_mass_mₑ": 7.0, "hole_masses_by_direction_mₑ": {"in the ab plane": 6.8, "along c": 7.4}, "hole_density_of_states_mass_mₑ": 6.2, "effective_density_of_valence_states_at_300_K_per_cm3": 3.8e+20, "distance_to_the_next_valence_band_of_its_spin_eV": 0.89}, "structure": {"cell": {"a": 5.768, "c": 7.969}, "sites": [["Ba", "4d", 0, 0.5, 0.25], ["Sn", "2a", 0, 0, 0], ["V", "2b", 0, 0, 0.5], ["O", "4e", 0, 0, 0.2656], ["O", "8h", 0.2523, 0.2523, 0]], "relaxed_in": "r²SCAN+U (U = 1 eV on V)", "starting_structure": "a calculated one from the Alexandria database"}, "ground_state": {"method": "r²SCAN+U", "program": "dft", "energy_above_hull_meV_per_atom": 86, "magnetic_order": "antiferromagnetic"}, "notes_on_the_results": {"notes": ["The gap of these bands, 1.20 eV, is well under HSE06's, 2.81, but HSE06 can overstate the gaps of such compounds, so either may be the nearer.", "The magnetic cell is twice as large as the crystal's primitive cell. That folds the bands, so the next band can be the same one, brought from another wavevector."], "on_the_method": {"known_error": "We have no test on magnets or on bands as narrow as its electrons' and holes', whose masses depend strongly on the functional and the U, and whose real carriers often hop as small polarons."}}, "run_times": {"this_property": ["r²SCAN+U single point with band energies, 6 runs (20 atoms, 192 k-points, spin-polarised): from 14 s (bands at 1 k-point) to 72 s (bands at 320 k-points) on 16 vCPUs (AMD EPYC), summing to 4.2 min.", "BoltzTraP2, band interpolation and Boltzmann transport (20 atoms, 8 bands, 349 irreducible k-points): 4 s on 4 vCPUs (AMD EPYC).", "Together these used 68 vCPU-minutes."]}}